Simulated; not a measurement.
{"formula": "Na3B5O9·H2O", "space_group": "Pca2_1", "property": "elastic stiffness", "method": {"name": "r²SCAN, from the stresses under strains of about 1% with the atoms relaxed, at 0 K", "program": "dft", "known_error": "In our tests of r²SCAN on semiconductors and insulators without moments, the bulk modulus was typically 6% from the measured one (167 crystals), and the shear modulus 4%, mostly too high (57)."}, "notes": ["The constants are the independent ones, in Voigt's notation, with x along a and y in the plane of a and b.", "The first three moduli are a polycrystal's, as Hill's means of Reuss's and Voigt's bounds, and they give the sound speeds and the Debye temperature. The hydrostatic bulk modulus is a single crystal's, in the limit of zero pressure. The minimum conductivity is Cahill's estimate of what vibrations alone would carry in the same solid fully disordered, at high temperature, and isn't the crystal's.", "An elastically stable crystal can still have unstable vibrations.", "The remaining notes are on the crystal's structure and ground state.", "The gap in r²SCAN is typically 20 to 30% too narrow, by our tests."], "structure": {"cell": {"a": 11.214, "b": 6.035, "c": 11.093}, "sites": [["Na", "4a", 0.0719, 0.0251, 0], ["Na", "4a", 0.1381, 0.4151, 0.4932], ["Na", "4a", 0.2435, 0.1502, 0.2502], ["H", "4a", 0.1824, 0.9053, 0.4262], ["H", "4a", 0.1814, 0.9157, 0.5682], ["B", "4a", 0.0405, 0.8288, 0.24], ["B", "4a", 0.0403, 0.7756, 0.7511], ["B", "4a", 0.0875, 0.4338, 0.8705], ["B", "4a", 0.1044, 0.5381, 0.0916], ["B", "4a", 0.2475, 0.6363, 0.2558], ["O", "4a", 0.0062, 0.6162, 0.8312], ["O", "4a", 0.0326, 0.7137, 0.1207], ["O", "4a", 0.0425, 0.0721, 0.2131], ["O", "4a", 0.0623, 0.2207, 0.8129], ["O", "4a", 0.0659, 0.3995, 0.0017], ["O", "4a", 0.1526, 0.7768, 0.2996], ["O", "4a", 0.1548, 0.7844, 0.7081], ["O", "4a", 0.203, 0.0026, 0.4964], ["O", "4a", 0.2094, 0.4976, 0.1502], ["O", "4a", 0.2112, 0.4957, 0.8522]], "relaxed_in": "r²SCAN", "starting_structure": "a calculated one from the Materials Project"}, "values": {"bulk_modulus_GPa": 72.4, "shear_modulus_GPa": 41.8, "young_modulus_GPa": 105, "poisson_ratio": 0.26, "elastically_stable": true, "elastic_constants_GPa": {"C11": 161, "C12": 39.1, "C13": 29.6, "C22": 108, "C23": 69.6, "C33": 108, "C44": 43.8, "C55": 47.7, "C66": 56.1}, "density_g_per_cm3": 2.52, "hydrostatic_bulk_modulus_GPa": 72.3, "bulk_modulus_bounds_GPa": [72.3, 72.6], "shear_modulus_bounds_GPa": [38.1, 45.4], "universal_anisotropy_index": 0.96, "bulk_over_shear_modulus": 1.73, "young_moduli_along_x_y_z_GPa": [147, 60.2, 62.6], "linear_compressibilities_along_x_y_z_per_TPa": [4.17, 4.31, 5.36], "longitudinal_sound_speed_km_per_s": 7.13, "transverse_sound_speed_km_per_s": 4.07, "mean_sound_speed_km_per_s": 4.52, "debye_temperature_K": 638, "minimum_lattice_thermal_conductivity_W_per_m_K": 1.9}, "ground_state": {"method": "r²SCAN", "program": "dft", "energy_above_hull_meV_per_atom": 0, "magnetic_order": "none"}, "run_times": {"this_property": ["r²SCAN relaxation in a fixed cell for the elastic constants, 7 runs (80 atoms, 24 k-points): from 53 s (4 steps) to 2.4 min (7 steps) on 16 vCPUs (Intel Xeon), summing to 13 min."]}}